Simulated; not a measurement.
{"property": "core-level binding energies and their shifts (XPS)", "surface": "hydroxylated monoclinic HfO₂(-111), with 2.3 terminal OH and 2.3 bridging OH per nm²", "species": "What this step leaves on the surface.", "step": "Condensation, on hydroxylated monoclinic HfO₂(-111), with 2.3 terminal OH and 2.3 bridging OH per nm²: first GaMe₃ binds at O–H and loses Me as CH₄; then H₂O replaces the grafted group's Me with OH, releasing CH₄ (twice); and in this step the grafted group loses OH as H₂O to another O–H", "equation": "O–H* + O–Ga(OH)₂* → (O)₂Ga(OH)* + H₂O", "notation": "A star marks what is bound to the surface. The atoms before a grafted atom count the surface's hydrogens that its ligands have taken, and it may be bonded to more. Me is methyl.", "molecules": ["GaMe₃, trimethylgallium (TMGa)", "H₂O, water"], "structure_from": "r²SCAN+rVV10 in our DFT code relaxed it, after a search with a learned potential. In that functional the step's energy is +2.13 eV, where a negative one is downhill. That doesn't show that the step occurs, and the product may have lower forms.", "series": ["Core levels after a step on several surfaces: first GaMe₃ binds at X–H and loses Me as CH₄; then H₂O replaces the grafted group's Me with OH, releasing CH₄ (twice); and in this step the grafted group loses OH as H₂O to another X–H, changing the surface", "Core levels after a step on hydroxylated monoclinic HfO₂(-111), with 2.3 terminal OH and 2.3 bridging OH per nm²: first MMe₃ binds at O–H and loses Me as CH₄; then H₂O replaces the grafted group's Me with OH, releasing CH₄ (twice); and in this step the grafted group loses OH as H₂O to another O–H, changing the central atom M"], "slab": "The slab was cut from the bulk crystal, with 3 trilayers, of which the lowest is held. Water was split on it, at places that were sought with the learned potential PET-MAD and ranked in r²SCAN+rVV10. Its back has the same ending, which is held too. Here its cell has 79 O, 36 Hf, 11 H and Ga in all, on 1.31 nm², which makes 0.76 of the added species per nm². A terminal OH can lean over to bridge two Hf at almost no change of energy, so an adsorbate can move it. On the like face of ZrO₂ every OH is bridging.", "definition": "A binding energy is the energy that takes one electron out of that atom's core shell, with the other electrons relaxed and the nuclei held, as in the main line of an X-ray photoelectron spectrum (XPS). It counts from the clean face's vacuum level, with the substrate's own lines held where they are on the clean face, as spectra are aligned in practice. A measured spectrum counts from the sample's Fermi level, and so lies several eV lower, so it's the distances between the lines here, the substrate's included, that compare with one. A shift is this line less the other, so that a positive one is a higher binding energy. Its initial-state part is the change in the depth of the shell's Kohn–Sham level without a hole, and its final-state part is the rest, which is negative where the hole is better screened. Satellites, multiplets and vibrations are left out.", "method": "Plane-wave PAW DFT in VASP 6.6.1, in r²SCAN, HSE06 and PBEsol, all on that one structure, with a cutoff of 450 eV, real-space projectors, Gaussian smearing of 0.05 eV, the Γ point, and the Coulomb kernel cut off across the vacuum. The PAW files are O, Hf_sv_GW, H and Ga_d. Each energy is the difference of two self-consistent total energies, with and without the hole (ΔSCF). The hole is spherical and has no spin, and the rest of the core is frozen. The runs have no spin. The electron leaves the slab. Our own classical correction turns the thin slab, with a hole in every cell, into a thick solid with one hole. It treats the hole as a charge in a layered dielectric (after Komsa and Pasquarello, Phys. Rev. Lett. 110, 095505, 2013), whose permittivity is the slab's own answer to a field in r²SCAN. With a hole the bands' fillings are held, with few or no empty bands, so VASP's warnings of too few bands and of their order are expected. The energy is minimised until a step gains under 3 meV, or for at most 16 steps (twice, if those still gain over 30), in PBEsol from the ground state's orbitals, and then in each other functional from the last one's. That aims at the state which grows out of the ground state, though where the hole pulls an empty level down, electrons can drift into it. Charges are Bader's, from critic2, and count the hole's own. They're only a rough guide to a shift, since a hole makes its atom's basin swell, and the border between two atoms of one element moves easily. So a species' gain of Bader electrons overstates what the hole draws from the slab, most of all where its atom is bonded to the surface. A bond here is a distance within about 0.4 Å of the sum of two covalent radii.", "scale": "The calculation gives only differences, so each functional is made to match one measured line of each element, which no shift depends on: Ga 2p3/2 at 1116.4 eV from the Fermi level in gallium (as given by the X-Ray Data Booklet), with HSE06 made to match r²SCAN on GaMe3 gas instead; O 1s at 539.9 eV in H2O gas (as given by Ozaki et al., 2016); Hf 4f7/2 at 14.2 eV from the Fermi level in hafnium (as given by the X-Ray Data Booklet), with HSE06 made to match r²SCAN on HfCl4 gas instead. ", "known_errors": "Our lab check was on OH, water and small molecules on oxides, half of them on TiO₂. r²SCAN missed 14 measured shifts between two lines of one element in one sample by 0.30 eV on average, or 11% of their mean size (HSE06 by 0.31 eV and PBEsol by 0.29 eV), and by 1.1 at most, and had the right sign in 14 of the 14 of 0.2 eV or more. It missed 4 distances between lines of unlike elements by 0.34 eV on average, or 0.16% (HSE06 by 0.26 eV and PBEsol by 0.53 eV), and by 0.5 at most. That met our own marks. It had no case like this one, with such a species on this sort of substrate, so these values' errors may be larger. A transition metal's own line in a compound is less sure: r²SCAN missed 6 measured shifts of Ti, Cr, Fe and Co between gases by 0.45 eV on average, or 18% (HSE06 by 0.30 eV). The scale of Ga and Hf is set in a metallic crystal, and carries over to other materials less well. On such scales r²SCAN's binding energies of gases were off from measurements by -0.1 to +0.1 eV for Sn, -1.2 to -0.3 eV for Ti, -1.1 to -0.3 eV for Cr, +0.3 to +0.4 eV for Fe and +0.2 to +0.9 eV for Co (at most 0.3%), and no other element was tested. A distance between such a line and another element's has that error too, and shifts between like compounds should be surer. On the molecules by which we chose the PAW files, r²SCAN's shifts differed on average from those of all-electron PySCF, whose whole core relaxes, by 0.04 eV for Ga (2%; 4 molecules; 0.29 eV in the final-state part alone), 0.03 eV for O (2%; 8 molecules; 0.05 eV in the final-state part alone) and 0.04 eV for Hf (2%; 3 molecules; 0.25 eV in the final-state part alone). In tests on a few insulators and semiconductors, a line moved by 0.03 eV on average and 0.16 at most with the holes twice as far apart, at the same coverage (21 holes, in PBEsol); by 0.03 eV on average and 0.10 at most with a thicker slab (9 holes, in PBEsol); by 0.01 eV on average and 0.08 at most with a finer k-mesh (15 holes, in PBEsol); by 0.03 eV on average and 0.13 at most with a cutoff of 600 eV and exact projectors (9 holes, in r²SCAN). Between our thin slabs of one compound, the distance of the substrate's own lines from each other varies by up to about 0.4 eV (0.7 in SrTiO₃). No shift of a surface species from a free molecule was checked against measurements, and such a one also has the error of the face's vacuum level. The lines are for this coverage, and include the field of the species in the other cells. In three PBEsol tests outside metals, a quarter of the coverage moved a line by 0.14 to 0.37 eV, or 14 to 27% of the species' change to the vacuum level. A line also depends on its structure: bonds 0.02 Å shorter moved one molecule's Hf 4f by 0.22 eV.", "substrate": {"about": "Its own lines are of a hole on one atom near the clean slab's middle, which is only 5 Å under its outermost atoms, moved by their initial-state shifts to the mean of that element's atoms there.", "binding_energy_eV": {"Hf 4f7/2": {"r²SCAN": 21.33, "HSE06": 21.31, "PBEsol": 20.97}, "O 1s": {"r²SCAN": 535.2, "HSE06": 535.2, "PBEsol": 535.35}}, "standard_deviation_of_those_atoms'_levels_in_r²SCAN_eV": {"Hf": 0.05, "O": 0.21}, "electronic_permittivity_in_the_slab's_middle_in_r²SCAN": 4.5, "change_of_the_vacuum_level_from_the_clean_face's_in_r²SCAN_eV": -0.03}, "lines": [{"line": "Ga 2p3/2", "atom": "Ga1", "which_is": "Ga in GaHO, bonded to O, and to 3 O of the surface", "atoms_like_it_with_itself": 1, "bond_lengths_ang": {"O": [1.86], "surface O": [1.74, 1.82, 2.09]}, "height_over_the_clean_face's_outermost_heavy_atom_ang": 0.2, "binding_energy_eV": {"r²SCAN": 1122.93, "HSE06": 1123.07, "PBEsol": 1122.74}, "shifts": [{"from": "free GaMe3's Ga bonded to 3 C", "eV": {"r²SCAN": -0.23, "HSE06": -0.09, "PBEsol": -0.34}, "initial-state_part_in_r²SCAN_eV": 0.69, "final-state_part_in_r²SCAN_eV": -0.92}], "in_r²SCAN": {"bader_charge_without_and_with_the_hole_e": [1.81, 2.18], "species'_gain_of_bader_electrons_with_the_hole": 0.53, "correction_for_the_hole's_images_already_included_eV": 2.4}}, {"line": "O 1s", "atom": "O2", "which_is": "O in GaHO, bonded to H and Ga, and to Hf of the surface", "atoms_like_it_with_itself": 1, "bond_lengths_ang": {"H": [0.97], "Ga": [1.86], "surface Hf": [2.33]}, "height_over_the_clean_face's_outermost_heavy_atom_ang": 0.6, "binding_energy_eV": {"r²SCAN": 537.35, "HSE06": 537.38, "PBEsol": 537.35}, "shifts": [{"from": "the substrate's own line", "eV": {"r²SCAN": 2.14, "HSE06": 2.18, "PBEsol": 2.0}, "initial-state_part_in_r²SCAN_eV": 1.07, "final-state_part_in_r²SCAN_eV": 1.07}, {"from": "free H2O's O bonded to 2 H", "eV": {"r²SCAN": -2.55, "HSE06": -2.52, "PBEsol": -2.55}, "initial-state_part_in_r²SCAN_eV": 0.7, "final-state_part_in_r²SCAN_eV": -3.25}], "in_r²SCAN": {"bader_charge_without_and_with_the_hole_e": [-1.28, null], "species'_gain_of_bader_electrons_with_the_hole": 0.36, "correction_for_the_hole's_images_already_included_eV": 2.52}}, {"line": "O 1s", "atom": "O3", "which_is": "surface O bonded to 3 Hf, and to Ga of the species", "atoms_like_it_with_itself": 1, "bond_lengths_ang": {"Hf": [2.15, 2.17, 2.2], "species Ga": [2.09]}, "height_over_the_clean_face's_outermost_heavy_atom_ang": -1.7, "binding_energy_eV": {"r²SCAN": 535.17, "HSE06": 535.19, "PBEsol": 535.31}, "shifts": [{"from": "the substrate's own line", "eV": {"r²SCAN": -0.03, "HSE06": -0.01, "PBEsol": -0.04}, "initial-state_part_in_r²SCAN_eV": -0.17, "final-state_part_in_r²SCAN_eV": 0.14}], "in_r²SCAN": {"bader_charge_without_and_with_the_hole_e": [-1.35, -0.83], "correction_for_the_hole's_images_already_included_eV": 2.28}}, {"line": "Hf 4f7/2", "atom": "Hf4", "which_is": "surface Hf bonded to 6 O, and to O of the species", "atoms_like_it_with_itself": 1, "bond_lengths_ang": {"O": [2.02, 2.07, 2.1, 2.17, 2.22, 2.29], "species O": [2.33]}, "height_over_the_clean_face's_outermost_heavy_atom_ang": -1.6, "binding_energy_eV": {"r²SCAN": 21.61, "HSE06": 21.61, "PBEsol": 21.23}, "shifts": [{"from": "the substrate's own line", "eV": {"r²SCAN": 0.28, "HSE06": 0.31, "PBEsol": 0.26}, "initial-state_part_in_r²SCAN_eV": 0.17, "final-state_part_in_r²SCAN_eV": 0.11}], "in_r²SCAN": {"bader_charge_without_and_with_the_hole_e": [2.64, 2.77], "correction_for_the_hole's_images_already_included_eV": 2.27}}, {"line": "O 1s", "atom": "O5", "which_is": "surface O bonded to 2 Hf, and to Ga of the species", "atoms_like_it_with_itself": 1, "bond_lengths_ang": {"Hf": [2.03, 2.22], "species Ga": [1.82]}, "height_over_the_clean_face's_outermost_heavy_atom_ang": -0.7, "binding_energy_eV": {"r²SCAN": 535.2, "HSE06": 535.2, "PBEsol": 535.35}, "shifts": [{"from": "the substrate's own line", "eV": {"r²SCAN": -0.01, "HSE06": 0.0, "PBEsol": 0.0}, "initial-state_part_in_r²SCAN_eV": -0.3, "final-state_part_in_r²SCAN_eV": 0.29}], "in_r²SCAN": {"bader_charge_without_and_with_the_hole_e": [-1.27, -0.77], "correction_for_the_hole's_images_already_included_eV": 2.34}}, {"line": "O 1s", "atom": "O6", "which_is": "surface O bonded to Hf, and to Ga of the species", "atoms_like_it_with_itself": 1, "bond_lengths_ang": {"Hf": [2.05], "species Ga": [1.74]}, "height_over_the_clean_face's_outermost_heavy_atom_ang": 0.1, "binding_energy_eV": {"r²SCAN": 534.94, "HSE06": 534.93, "PBEsol": 535.09}, "shifts": [{"from": "the substrate's own line", "eV": {"r²SCAN": -0.26, "HSE06": -0.27, "PBEsol": -0.25}, "initial-state_part_in_r²SCAN_eV": -0.45, "final-state_part_in_r²SCAN_eV": 0.19}], "in_r²SCAN": {"bader_charge_without_and_with_the_hole_e": [-1.2, -0.72], "correction_for_the_hole's_images_already_included_eV": 2.42}}], "agreement_of_the_functionals": {"shifts_whose_sign_they_agree_on": 4, "shifts_whose_sign_they_disagree_on": 0, "other_shifts_within_0.1_eV_of_zero_in_one_or_more": 3, "their_mean_span": "0.08 eV, or 10% of the shifts' mean size"}, "clean_face's_top_atoms'_binding_energies_in_r²SCAN_eV": ["O bonded to H and Hf, 0.0 Å deep: 535.96", "Hf bonded to 7 O, 1.9 Å deep: 21.28", "Hf bonded to 7 O, 2.2 Å deep: 21.59", "O bonded to H and 2 Hf, 0.6 Å deep: 536.22", "O bonded to 3 Hf, 1.3 Å deep: 534.75", "O bonded to 3 Hf, 1.2 Å deep: 535.15", "Hf bonded to 6 O, 1.9 Å deep: 21.52", "O bonded to 4 Hf, 2.8 Å deep: 535.51", "O bonded to 3 Hf, 2.0 Å deep: 534.75", "O bonded to 3 Hf, 1.7 Å deep: 535.11", "O bonded to 3 Hf, 3.2 Å deep: 535.19"], "structure": {"about": "In Å, with z along the outward normal. The atoms with lines are numbered, and the rest of the species and the slab's nearest atoms follow.", "cell_ang": [[11.87, 0.0, 0.0], [-4.945, 11.033, 0.0], [0.0, 0.0, 22.0]], "atoms": ["Ga1 0.00 0.00 0.00", "O2 -1.77 -0.27 0.50", "O3 -0.58 0.82 -1.83", "Hf4 -1.97 -0.85 -1.75", "O5 -0.11 -1.63 -0.81", "O6 1.37 1.07 -0.04", "H -2.31 0.52 0.62", "O -0.90 -1.65 -3.28", "Hf 0.85 -2.54 -2.35", "Hf 1.48 1.42 -2.06", "O -2.85 -2.70 -1.46", "O -3.69 -0.73 -2.95", "Hf -1.72 2.68 -2.08", "O -2.99 1.16 -1.37", "O 0.30 3.22 -1.94", "O 3.51 1.02 -1.58", "O -0.38 -4.15 -1.93", "O -1.67 2.39 -4.02", "O 1.81 -0.55 -2.77", "O 2.67 -2.59 -1.32", "O 1.01 1.39 -4.35", "Hf -4.92 -2.32 -2.09", "Hf -4.76 1.13 -2.40"]}, "run_times": ["the ground state of a slab in VASP, in PBEsol and then r²SCAN and then HSE06, with its answer to a field (127 atoms): 5,487 s on 16 vCPUs (Intel Xeon).", "a core hole of a slab in VASP, in PBEsol and then r²SCAN and then HSE06, 6 runs (127 atoms): 2,392 to 4,745 s each on 16 vCPUs (AMD EPYC, Intel Xeon)."]}